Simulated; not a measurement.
{"formula": "K2NaNpCl6", "space_group": "P2_1/c", "property": "band gap", "method": {"name": "HSE06, without phonons or spin–orbit coupling", "program": "dft", "known_error": "We have no test on such magnets, and in our tests on four magnetic dioxides of actinides HSE06 missed the measured gap by 0.3 eV on average."}, "notes": ["Spin–orbit coupling, which is left out, splits a partly filled f shell, and may change this gap markedly.", "Coordinates of k are in the reciprocal axes of the conventional cell.", "The remaining notes are on the crystal's structure and ground state.", "A partly filled 5f shell has several states in r²SCAN, and a calculation can end in one that is up to 0.1 eV per atom above the lowest, with another gap and another ranking of the magnetic orders.", "The ground state's moments on neptunium are the spins alone, without the orbital moments that spin–orbit coupling brings. The real moments on neptunium, and their order, may be quite different, or they may vanish.", "r²SCAN puts the filled 5f levels of neptunium too high and the empty ones too low, so the real gap may be much wider than r²SCAN's, as it was by 1.5 to 2 eV in our tests of three dioxides.", "r²SCAN+rVV10 can choose the wrong magnetic order, or give one to a crystal that really has none."], "caution": "The crystal's structure or ground state is in some doubt; see the notes after the results.", "structure": {"cell": {"a": 7.125, "b": 7.708, "c": 12.473, "beta": 123.74}, "sites": [["K", "4e", 0.2198, 0.0807, 0.7497], ["Na", "2a", 0, 0, 0], ["Np", "2d", 0.5, 0, 0.5], ["Cl", "4e", 0.1311, 0.1925, 0.4417], ["Cl", "4e", 0.2606, 0.6975, 0.4447], ["Cl", "4e", 0.364, 0.0391, 0.2491]], "relaxed_in": "r²SCAN+rVV10", "starting_structure": "a calculated one from the Alexandria database"}, "values": {"band_gap_eV": 3.82, "gap_type": "direct", "valence_top_at": "zone-boundary point k = (0.5, 0, 0)", "conduction_bottom_at": "zone-boundary point k = (0.5, 0, 0)", "least_direct_gap_eV": 3.82, "band_gap_with_spin_orbit_eV": null}, "ground_state": {"method": "r²SCAN+rVV10", "program": "dft", "energy_above_hull_meV_per_atom": 41, "band_gap_eV": 1.9, "band_gap_with_spin_orbit_eV": 1.75, "magnetic_order": "ferromagnetic", "kind_of_order_is_decided_in_this_method": false}, "notes_on_the_results": {"notes": ["Both edges belong to the majority spin.", "The valence bands are as high at Γ, to within 0.01 eV.", "HSE06 with spin–orbit coupling isn't set up here for magnets. The change that the coupling makes in r²SCAN+rVV10 would leave a gap of 3.67 eV, but what it does to this partly filled shell there needn't hold in HSE06.", "The remaining notes are on the crystal's structure and ground state.", "The magnetic order is undecided, since the lowest states are too close to rank with confidence. The spins lie 7.1 Å or more apart and hardly couple, so they would be paramagnetic at all but the lowest temperatures."]}, "run_times": {"this_property": ["HSE06 single point with band energies, 2 runs (20 atoms, 18 k-points, bands at 8 k-points, spin-polarised): 5.3 to 10 min each on 32 vCPUs (Intel Xeon).", "PBEsol+U single point, 2 runs (20 atoms, 4 k-points, spin-polarised): 29 s to 5.6 min each on 4 vCPUs (Intel Xeon).", "PBEsol+U search for the lowest filling of the orbitals (20 atoms, 4 k-points, spin-polarised, light settings): 7.2 min on 4 vCPUs (Intel Xeon).", "Together these used 9.1 vCPU-hours."]}}